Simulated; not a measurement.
{"formula": "Sr2Fe3Sb(PO4)6", "space_group": "R3", "property": "orbital make-up of the electronic states", "method": {"name": "r²SCAN+U (U = 2.5 eV on Fe), with Löwdin's projections of the states", "program": "our DFT code", "known_error": "In our tests on eleven compounds of Cr to Ni, VASP's U, which acts on other orbitals than our DFT code's, gave the d states 1 to 9 points more of the valence edge, in one made the lowest empty state another band's, and moved the d states' centre up by up to 0.4 eV and the anion's p down by up to 0.6 in the five where those were compared, while another choice of orbitals often changes a share by 10 to 60% of itself."}, "notes": ["Our DFT code projects the states on free atoms' orbitals, made orthogonal by Löwdin's method, and our own script averages over energy, so counts and shares are approximate.", "A shell's centre is the mean energy of the middle 80% of its filled states, over all its element's atoms, and its marks are the means around their 10% and 90% points. Its count includes its share of the bonds, so a formally empty shell has one too.", "What a shell has below the lowest energy that is counted, as in the 2s bands of N, O and F, is left out, so its count can be short.", "Energies are from the valence-band top, and states are counted down to −12 eV, or −17 for Sb 5s. A shell may have gaps between its marks, so its centre is a mean and needn't be a level. Weight in a distant band can pull a mark far out, and the centre too.", "The U lowers the filled states of the shell that it acts on and raises the empty ones, so these figures depend on its size.", "The shares of the highest filled and the lowest empty state are means over any states that are degenerate with them. Those within 0.3 eV can differ, since a flatter band nearby can outweigh that state.", "The rest of the states lies in shells that aren't named, such as most elements' outer s, or in no orbital, as between the atoms. Most metals' empty p shells aren't projected on, so their neighbours' counts and shares take in part of that weight.", "The empty d shell of Sr is projected on for the shares, and not for the counts.", "The d shell of Sr is wide enough to take in part of the neighbours' states, so its weight in the filled states can be too high.", "These states are calculated without spin–orbit coupling, which would split Sb 5p.", "The remaining notes are on the crystal's structure and ground state.", "In our tests on oxides, the gap in r²SCAN with a U missed measured ones by 0.5 eV on average, and was about as often too wide as too narrow.", "r²SCAN+U can choose the wrong magnetic order, or give one to a crystal that really has none."], "values": {"filled_shells": {"Fe 3d": {"electrons_per_atom": 5.6, "centre_eV": -5.71, "lower_mark_eV": -7.6, "upper_mark_eV": -1.9}, "Sb 5s": {"electrons_per_atom": 0.7, "centre_eV": -10.29, "lower_mark_eV": -11.1, "upper_mark_eV": -4.3}, "Sb 5p": {"electrons_per_atom": 1.1, "centre_eV": -7.11, "lower_mark_eV": -9.0, "upper_mark_eV": -3.2}, "P 3p": {"electrons_per_atom": 1.0, "centre_eV": -5.14, "lower_mark_eV": -7.4, "upper_mark_eV": -2.5}, "O 2p": {"electrons_per_atom": 5.1, "centre_eV": -2.95, "lower_mark_eV": -6.9, "upper_mark_eV": -0.6}}, "shares_within_0.3_eV_of_the_valence_band_top_percent": {"O 2p": 90, "Fe 3d": 7, "the rest": 2}, "shares_within_0.3_eV_of_the_conduction_band_bottom_percent": {"Fe 3d": 90, "O 2p": 7, "P 3p": 1, "the rest": 1}, "shares_of_the_highest_filled_state_percent": {"O 2p": 91, "Fe 3d": 7, "the rest": 2}, "shares_of_the_lowest_empty_state_percent": {"Fe 3d": 87, "O 2p": 6, "Sb 5s": 3, "P 3p": 1, "the rest": 3}, "other_spins_edge_below_the_valence_band_top_eV": 0.18, "other_spins_edge_above_the_conduction_band_bottom_eV": 0.11, "top_and_bottom_have_opposite_spins": false}, "structure": {"cell": {"a": 8.332, "c": 22.882}, "sites": [["Sr", "3a", 0, 0, -0.0002], ["Sr", "3a", 0, 0, 0.4957], ["Fe", "3a", 0, 0, 0.1475], ["Fe", "3a", 0, 0, 0.3465], ["Fe", "3a", 0, 0, 0.6426], ["Sb", "3a", 0, 0, 0.8432], ["P", "9b", -0.0001, 0.7082, 0.744], ["P", "9b", 0.0018, 0.2909, 0.2446], ["O", "9b", 0.0731, 0.2064, 0.8993], ["O", "9b", -0.0242, 0.807, 0.4071], ["O", "9b", 0.069, 0.2258, 0.1929], ["O", "9b", 0.0071, 0.8068, 0.688], ["O", "9b", 0.1466, 0.4534, 0.9681], ["O", "9b", 0.1817, 0.7402, 0.4641], ["O", "9b", 0.1317, 0.4991, 0.2511], ["O", "9b", 0.1944, 0.7406, 0.756]], "relaxed_in": "r²SCAN+U (U = 2.5 eV on Fe)", "starting_structure": "a calculated one from the Materials Project"}, "ground_state": {"method": "r²SCAN+U", "program": "our DFT code", "energy_above_hull_meV_per_atom": 0, "magnetic_order": "ferrimagnetic"}, "run_times": {"this_property": ["Our DFT code, r²SCAN+U single point with density of states, 2 runs (36 atoms, 4×4×4 k-mesh, 8×8×8 k-mesh for the density of states, spin-polarised): 3.7 to 3.8 min each on 16 vCPUs (AMD EPYC).", "Of these, the runs added for the analysis of the shells (methods run: r²SCAN+U) used 59 vCPU-minutes.", "Of these, the runs added for the analysis of the band edges (methods run: r²SCAN+U) used 61 vCPU-minutes.", "A calculation may also rest on runs that weren't added for it."]}}